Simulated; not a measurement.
{"formula": "Sr3GeO5", "space_group": "I4cm", "property": "spin–orbit splittings at the band edges", "method": {"name": "r²SCAN with spin–orbit coupling", "program": "dft", "known_error": "In our tests on 11 semiconductors with no atom heavier than tellurium, r²SCAN's split-off energies were typically 5% under the measured ones (in Carrier and Wei, arXiv:cond-mat/0403409), while its gaps are usually too narrow, and its spin splittings have had only one test against measurement (Sakano et al., arXiv:1205.3005)."}, "notes": ["The bands, and so the gap, were made self-consistent with spin–orbit coupling, with no atom moved.", "The remaining notes are on the crystal's structure and ground state.", "The gap in r²SCAN is typically 20 to 30% too narrow, by our tests."], "caution": "The crystal's structure or ground state is in some doubt; see the notes after the results.", "values": {"r²SCAN_gap_without_the_coupling_eV": 3.48, "r²SCAN_gap_with_the_coupling_eV": 3.48, "valence_top_at": "Γ", "conduction_bottom_at": "Γ", "valence_spin_splitting_meV": 0, "valence_spin_splitting_coefficient_α_eV_Å": "under 0.05", "conduction_spin_splitting_meV": 0, "conduction_spin_splitting_coefficient_α_eV_Å": "under 0.05"}, "structure": {"cell": {"a": 6.878, "c": 11.27}, "sites": [["Sr", "4a", 0, 0, 0], ["Sr", "8c", 0.1804, 0.6804, 0.2411], ["Ge", "4b", 0.5, 0, 0.4899], ["O", "4a", 0, 0, 0.2303], ["O", "8c", 0.1406, 0.6406, 0.5869], ["O", "8c", 0.1407, 0.6407, 0.8928]], "relaxed_in": "r²SCAN", "starting_structure": "a calculated one from the Materials Project"}, "ground_state": {"method": "r²SCAN", "program": "dft", "energy_above_hull_meV_per_atom": 24, "magnetic_order": "none"}, "notes_on_the_results": {"notes": ["Without the coupling, the valence edge at Γ has three levels within 232 meV. With it, the second pair of levels there lies 3.8 meV lower than the first, and the third 234 meV lower. The closest fit to one threefold level has a split-off energy of 5.8 meV. That doesn't count as a value, since unrelated levels can fit so small an energy by chance.", "Without the coupling, the conduction edge isn't a threefold level that lies clear of the other bands, so it gets no split-off energy.", "Spins at the valence edge: the band's two branches lie within 1 meV of each other. Near Γ they have no splitting that is linear in k, or one with a coefficient under 0.05 eV Å.", "Spins at the conduction edge: the band's two branches lie within 1 meV of each other. Near Γ they have no splitting that is linear in k, or one with a coefficient under 0.05 eV Å.", "The remaining notes are on the crystal's structure and ground state.", "Another structure of this formula, one from the Materials Project in space group P4/ncc, lies 18 meV per atom below the crystal."]}, "run_times": {"this_property": ["r²SCAN+SOC single point with band energies (18 atoms, 32 k-points, with a search for the band edges over many further k-points): 49 s on 16 vCPUs (AMD EPYC)."]}}